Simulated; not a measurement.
{"formula": "Cs2H2SiP4O14", "space_group": "P-1", "property": "surface energy and band edges", "of": {"face": "(0 0 1)", "termination": "Cs, with O at 0.53 Å and O at 1.05 Å beneath it as cut"}, "method": {"name": "r²SCAN on a slab, with HSE06 for the band edges that are marked so", "program": "dft", "known_error": "In our tests on ten faces, ionisation energies were on average 0.4 eV off in HSE06 and 0.8 in r²SCAN, and up to 1.1 and 1.7 too low (MgO), and seven faces' affinities 0.3 and 0.4 eV off on average, and up to 0.9 and 1.2; the surface energy is untested."}, "notes": ["The cut isn't flat, but goes round some atoms.", "The cut breaks 20.5 Cs–O (3.04 to 3.62 Å) bonds per nm², for the two new faces together.", "The slab is bare and stoichiometric. A learned potential (PET-OMat) chose its cut and starting positions, from which r²SCAN relaxed it, with its middle held. A reconstruction may have been missed.", "The remaining notes are on the crystal's structure and ground state.", "The gap in r²SCAN is typically 20 to 30% too narrow, by our tests."], "caution": "Some of these results are doubtful; see the notes after them.", "values": {"surface_energy_J_per_m2": 0.21, "ionisation_energy_eV": 6.31, "electron_affinity_eV": 0.27, "ionisation_energy_hse06_eV": 7.17, "electron_affinity_hse06_eV": 0.05, "tensile_surface_stress_averaged_over_directions_N_per_m": -0.1, "outer_atoms_move_out_from_slab_middle_A": {"Cs": -0.42}}, "structure": {"cell": {"a": 9.153, "b": 9.254, "c": 9.542, "alpha": 94.78, "beta": 111.03, "gamma": 112.84}, "sites": [["Cs", "2i", 0.2876, 0.2595, 0.4631], ["Cs", "2i", 0.3072, 0.6716, 0.7814], ["H", "2i", 0.0221, 0.753, 0.3706], ["H", "2i", 0.4229, 0.0674, 0.8131], ["Si", "1a", 0, 0, 0], ["Si", "1c", 0, 0.5, 0], ["P", "2i", 0.1909, 0.1223, 0.8007], ["P", "2i", 0.2061, 0.6525, 0.3527], ["P", "2i", 0.2562, 0.8588, 0.1422], ["P", "2i", 0.2601, 0.3557, 0.0635], ["O", "2i", 0.0673, 0.1464, 0.6644], ["O", "2i", 0.0823, 0.6828, 0.4153], ["O", "2i", 0.0973, 0.517, 0.201], ["O", "2i", 0.1051, 0.9942, 0.8757], ["O", "2i", 0.1395, 0.4238, 0.9664], ["O", "2i", 0.1397, 0.9408, 0.1403], ["O", "2i", 0.1501, 0.2029, 0.1003], ["O", "2i", 0.1548, 0.6963, 0.0195], ["O", "2i", 0.3041, 0.8161, 0.3082], ["O", "2i", 0.3121, 0.0781, 0.7482], ["O", "2i", 0.3154, 0.2869, 0.9375], ["O", "2i", 0.3347, 0.6205, 0.4749], ["O", "2i", 0.4224, 0.4698, 0.1988], ["O", "2i", 0.4225, 0.964, 0.1335]], "relaxed_in": "r²SCAN", "starting_structure": "a measured one from the Crystallography Open Database", "slab": {"atoms": 138, "thickness_A": 25.8, "surface_cell": {"a": 9.15, "b": 9.25, "gamma": 112.8}}}, "ground_state": {"method": "r²SCAN", "program": "dft", "energy_above_hull_meV_per_atom": 0, "magnetic_order": "none"}, "notes_on_the_results": {"notes": ["The gap is wider than any in our tests, so the band edges may be off by more than in those.", "Another cut of this face gives 0.21 J/m²."]}, "run_times": {"this_property": ["The learned potential PET-OMat, first guess at the structure, which DFT may not use (46 atoms): 14 s on 4 vCPUs (AMD EPYC).", "The learned potential PET-OMat, screening and relaxations of candidate slabs, 4 runs: from 5.3 min (at most 128 atoms, 1 face) to 25 min (at most 200 atoms, 6 faces) on 16 vCPUs, summing to 46 min.", "r²SCAN relaxation in a fixed cell, 8 runs (4 k-points, cell with vacuum): from 30 s (92 atoms, 8 steps) to 86 s (138 atoms, 10 steps) on 16 vCPUs, summing to 7.0 min.", "r²SCAN single point, 15 runs: from 8 s (46 atoms, 3×3×3 k-mesh) to 95 s (138 atoms, 9 k-points, cell with vacuum) on 16 vCPUs, summing to 9.1 min.", "r²SCAN single point with band energies, 6 runs: from 5 s (46 atoms, 8 k-points, bands at 1 k-point) to 78 s (138 atoms, 9 k-points, bands at 14 k-points, cell with vacuum) on 16 vCPUs, summing to 5.2 min.", "HSE06 single point with band energies (46 atoms, 8 k-points, bands at 1 k-point): 27 s on 32 vCPUs (Intel Xeon).", "HSE06 single point, 4 runs (92 atoms, 4 k-points, cell with vacuum): 61 to 83 s each on 16 vCPUs (AMD EPYC), summing to 4.8 min.", "Together these used 19 vCPU-hours.", "These runs were for 4 cuts of its faces together."]}}